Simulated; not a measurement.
{"title": "The residual resistivity of Al (fcc) with Si on sites of Al, 2.9 for each 100 of all its sites", "composition, at.%": {"Al": 97.1, "Si": 2.9}, "the perfect crystal": "Al (fcc), Fm-3m (225)", "series": ["The residual resistivity of Al (fcc) with Si on sites of Al", "The residual resistivity of Al (fcc) with defects, about 3 for each 100 of all the crystal's sites", "The residual resistivity of metals with Si on sites of the host, about 3 for each 100 of all the crystal's sites"], "method": "The Kubo–Greenwood formula, summed by our own script on the levels and velocities of plane-wave PAW DFT in VASP 6.6.1, in r²SCAN, PBEsol and LDA, all on structures that PBEsol relaxed at 400 eV on 2×2×2 k-points. Each method has one self-consistent run on each cell, on 8 other inequivalent k-points, at 400 eV, with a Gaussian smearing of 0.1 eV and the PBE PAW datasets Al and Si. The runs have no spin, and no moments were tried. A periodic cell conducts perfectly by itself, so each one's conductivity, as a mean over directions, was summed with an added scattering rate η of 0.1 to 0.5 eV (a Lorentzian's half width), and fitted to 1/(ρ + aη) + cη. The result is the cells' mean ρ, and the extrapolation is our own. The atoms are at rest, so it leaves out phonons, as well as grain boundaries, surfaces, spin–orbit coupling and localisation beyond the cell.", "structures found by": "Three supercells of different shapes each had 208 Al sites. In each, 6 random Al atoms were replaced by Si. Each cell was shaken and relaxed on the learned potential PET-MAD, and PBEsol then relaxed its atoms and its cell. The disorder is frozen in, and wasn't annealed. We didn't calculate whether the crystal would hold so much, or would hold it in this form, so a real film may instead have other defects, clusters or a second phase.", "our tests": "We compared about 680 of our results with about 3 defects for each 100 sites, in PBEsol, with the dilute limit by another method and program, which they needn't match exactly. In hosts with ample carriers, about 530 defects with no spin gave a median of 0.99 times that limit, with four fifths between 0.78 and 1.22 times, and all between 0.3 and 2.5. Another 70 weak scatterers, whose limit is under 5 µΩ·cm, gave 0.8 to 2.3 times, and 34 that were run with spin 0.2 to 1.9. In semimetals and other hosts with few carriers, 46 gave 0.1 to 3.3 times. That leaves out the cases that we call unresolved and ten whose guests lay in another place, and no larger amount was compared. The functionals share these errors, so their spread is no bound on them.", "lab check": "This method narrowly passed its lab check on crystals. r²SCAN (or PBEsol, for three with moments) was off by a factor of 1.32 on average, where our limit for passing is 1.35, against the measured residual resistivities of 21 crystals with 2 to 26% of vacancies or solutes. It gave 0.6 to 1.3 times the measured value, but 3.5 times for one nitride whose perfect crystal is unstable. It put in the right order all ten pairs that differ only in amount, and whose measured values differ by over 20%. None had interstitials or exchanged atoms, and none was of NiAl, TiN, Ru, Mo, Rh or Ir.", "results": {"r²SCAN": {"the residual resistivity, in µΩ·cm": 2.0, "the same from each cell alone, µΩ·cm": [2.2, 1.7, 2.2], "the same from η of 0.2 to 0.6 eV, µΩ·cm": 2.3, "the same for the perfect crystal, which should give zero, µΩ·cm": 0.0, "states at the Fermi level, per eV and atom": 0.36, "the perfect crystal's states there": 0.41}, "PBEsol": {"the residual resistivity, in µΩ·cm": 1.8, "the same from each cell alone, µΩ·cm": [2.0, 1.5, 1.9], "the same from η of 0.2 to 0.6 eV, µΩ·cm": 2.1, "the same for the perfect crystal, which should give zero, µΩ·cm": 0.1, "states at the Fermi level, per eV and atom": 0.39, "the perfect crystal's states there": 0.43}, "LDA": {"the residual resistivity, in µΩ·cm": 1.7, "the same from each cell alone, µΩ·cm": [2.0, 1.5, 1.8], "the same from η of 0.2 to 0.6 eV, µΩ·cm": 2.0, "the same for the perfect crystal, which should give zero, µΩ·cm": 0.1, "states at the Fermi level, per eV and atom": 0.39, "the perfect crystal's states there": 0.42}}, "the methods' range, as % of their mean": 16, "the resistivity over the number of defects for each 100 of all the sites, µΩ·cm": {"r²SCAN": 0.69, "PBEsol": 0.62, "LDA": 0.59}, "each element's rough share of the states at the Fermi level within the atoms' spheres, in r²SCAN, %": {"Al": 95, "Si": 5}, "the relaxed cells, in PBEsol": {"density, g/cm³": 2.78, "the perfect crystal's density, g/cm³": 2.76, "swelling over the perfect crystal with as many sites, % by volume (unsure by 0.5 points or more)": -0.5, "the largest principal strain of any cell against the perfect crystal, at equal volumes, % (unsure by up to 2 points)": 1.7, "rms move of the atoms from their sites, Å": 0.02, "shortest and typical distance from an atom of the first element to the nearest of the second, Å": {"Si–Si": [2.93, 4.4], "Si–Al": [2.74, 2.78], "Al–Al": [2.75, 2.81]}}, "the first cell": {"vectors, Å": [[3.983, -9.999, 10.021], [4.024, -8.055, -12.098], [13.988, 6.009, -0.01]], "atoms, Å": [["Al", 18.03, -4.05, -10.12], ["Al", 18.0, -6.05, -8.11], ["Al", 18.01, -8.04, -6.1], ["Al", 16.01, -12.05, -4.09], ["Al", 18.0, -10.05, -4.08], ["Al", 20.0, -8.04, -4.08], ["Al", 16.01, -14.06, -2.09], ["Al", 18.01, -12.05, -2.08], ["Al", 20.01, -10.05, -2.07], ["Al", 12.01, -6.06, -10.1], ["Al", 14.03, -4.06, -10.09], ["Al", 16.03, -2.05, -10.09], ["Al", 10.01, -10.05, -8.1], ["Al", 12.0, -8.05, -8.1], ["Al", 14.02, -6.05, -8.11], ["Al", 16.01, -4.05, -8.11], ["Al", 10.01, -12.05, -6.09], ["Al", 12.01, -10.05, -6.09], ["Al", 14.0, -8.04, -6.09], ["Al", 16.0, -6.04, -6.09], ["Al", 18.01, -4.04, -6.08], ["Al", 10.01, -14.05, -4.08], ["Al", 12.01, -12.05, -4.08], ["Al", 14.01, -10.04, -4.08], ["Al", 16.0, -8.04, -4.08], ["Al", 18.0, -6.03, -4.08], ["Al", 10.0, -16.05, -2.07], ["Al", 12.01, -14.05, -2.07], ["Al", 14.0, -12.04, -2.07], ["Al", 16.0, -10.04, -2.07], ["Al", 18.0, -8.04, -2.07], ["Al", 16.0, -12.04, -0.07], ["Al", 18.0, -10.04, -0.06], ["Al", 20.0, -8.04, -0.06], ["Al", 6.06, -8.08, -10.11], ["Al", 8.02, -6.05, -10.11], ["Al", 10.01, -4.05, -10.09], ["Al", 6.02, -10.05, -8.09], ["Al", 8.01, -8.07, -8.09], ["Al", 10.01, -6.05, -8.09], ["Al", 12.01, -4.04, -8.08], ["Al", 14.01, -2.04, -8.08], ["Al", 16.01, -0.04, -8.07], ["Al", 6.01, -12.05, -6.09], ["Al", 8.01, -10.05, -6.08], ["Al", 10.01, -8.04, -6.08], ["Al", 12.01, -6.04, -6.08], ["Al", 14.01, -4.04, -6.08], ["Al", 16.01, -2.02, -6.07], ["Al", 8.01, -12.05, -4.07], ["Al", 10.0, -10.04, -4.07], ["Al", 12.01, -8.04, -4.07], ["Al", 14.0, -6.03, -4.07], ["Al", 16.0, -4.03, -4.07], ["Al", 8.0, -14.04, -2.06], ["Al", 10.0, -12.04, -2.06], ["Al", 12.0, -10.04, -2.06], ["Al", 14.0, -8.03, -2.06], ["Al", 15.99, -6.03, -2.06], ["Al", 17.99, -4.02, -2.06], ["Al", 8.01, -16.06, -0.06], ["Al", 10.0, -14.04, -0.06], ["Al", 12.0, -12.04, -0.06], ["Al", 14.0, -10.03, -0.06], ["Al", 15.99, -8.03, -0.05], ["Al", 17.99, -6.02, -0.05], ["Al", 13.99, -12.03, 1.95], ["Al", 15.99, -10.03, 1.96], ["Al", 17.99, -8.02, 1.96], ["Al", 4.03, -8.05, -8.08], ["Al", 6.02, -6.05, -8.08], ["Al", 8.01, -4.04, -8.07], ["Al", 6.01, -8.04, -6.07], ["Al", 8.01, -6.04, -6.07], ["Al", 10.01, -4.03, -6.06], ["Al", 12.01, -2.02, -6.06], ["Al", 14.01, -0.02, -6.05], ["Al", 6.01, -10.04, -4.07], ["Al", 8.0, -8.03, -4.06], ["Al", 10.0, -6.03, -4.06], ["Al", 12.0, -4.02, -4.06], ["Al", 14.01, -2.01, -4.05], ["Al", 6.0, -12.04, -2.06], ["Al", 8.0, -10.03, -2.06], ["Al", 10.0, -8.03, -2.05], ["Al", 12.0, -6.02, -2.05], ["Al", 13.99, -4.02, -2.05], ["Al", 15.99, -2.0, -2.06], ["Al", 8.0, -12.04, -0.05], ["Al", 10.0, -10.03, -0.05], ["Al", 11.99, -8.02, -0.04], ["Al", 13.99, -6.02, -0.04], ["Al", 15.99, -4.01, -0.05], ["Al", 8.0, -14.04, 1.96], ["Al", 9.99, -12.03, 1.96], ["Al", 11.99, -10.02, 1.96], ["Al", 13.99, -8.02, 1.97], ["Al", 15.98, -6.01, 1.96], ["Al", 17.99, -4.01, 1.96], ["Al", 13.99, -10.02, 3.97], ["Al", 15.98, -8.02, 3.98], ["Al", 17.99, -6.01, 3.98], ["Al", 4.0, -6.04, -6.04], ["Al", 6.01, -4.03, -6.06], ["Al", 8.0, -2.02, -6.05], ["Al", 4.0, -8.02, -4.06], ["Al", 6.0, -6.03, -4.05], ["Al", 8.0, -4.02, -4.05], ["Al", 9.99, -2.01, -4.04], ["Al", 12.0, -0.01, -4.04], ["Al", 14.0, 1.98, -4.04], ["Al", 6.0, -8.03, -2.05], ["Al", 8.0, -6.02, -2.04], ["Al", 9.99, -4.01, -2.04], ["Al", 11.99, -2.01, -2.03], ["Al", 14.0, 0.0, -2.04], ["Al", 6.0, -10.03, -0.04], ["Al", 8.0, -8.02, -0.04], ["Al", 9.99, -6.01, -0.04], ["Al", 11.99, -4.01, -0.03], ["Al", 13.99, -2.01, -0.03], ["Al", 15.99, -0.01, -0.03], ["Al", 6.0, -12.03, 1.97], ["Al", 8.0, -10.02, 1.97], ["Al", 9.99, -8.02, 1.97], ["Al", 11.99, -6.01, 1.97], ["Al", 13.99, -4.01, 1.97], ["Al", 15.98, -2.0, 1.97], ["Al", 7.99, -12.03, 3.98], ["Al", 9.99, -10.02, 3.98], ["Al", 11.99, -8.01, 3.99], ["Al", 13.99, -6.01, 3.99], ["Al", 15.99, -4.01, 3.98], ["Al", 13.98, -8.01, 6.0], ["Al", 15.99, -6.01, 5.99], ["Al", 17.99, -4.01, 6.0], ["Al", 16.0, 1.97, -6.04], ["Al", 3.99, -4.02, -4.02], ["Al", 6.0, -2.02, -4.03], ["Al", 7.99, 0.0, -4.01], ["Al", 3.99, -6.01, -2.05], ["Al", 5.99, -4.0, -2.03], ["Al", 7.97, -2.01, -2.02], ["Al", 9.98, 0.0, -2.02], ["Al", 12.0, 2.0, -2.02], ["Al", 14.02, 4.0, -2.01], ["Al", 4.0, -8.02, -0.03], ["Al", 6.0, -6.02, -0.03], ["Al", 7.97, -3.99, -0.03], ["Al", 9.98, -2.0, -0.02], ["Al", 11.99, 0.02, -0.01], ["Al", 14.0, 2.01, -0.01], ["Al", 6.0, -8.02, 1.97], ["Al", 7.99, -6.01, 1.98], ["Al", 9.98, -4.0, 1.98], ["Al", 11.98, -2.0, 1.98], ["Al", 13.98, 0.01, 1.98], ["Al", 6.0, -10.02, 3.99], ["Al", 8.0, -8.02, 4.0], ["Al", 9.99, -6.01, 3.99], ["Al", 11.99, -4.0, 3.99], ["Al", 13.98, -2.0, 3.99], ["Al", 15.98, 0.01, 3.98], ["Al", 6.0, -12.02, 6.0], ["Al", 7.99, -10.03, 6.0], ["Al", 9.99, -8.01, 6.02], ["Al", 11.98, -6.02, 6.01], ["Al", 13.98, -4.0, 6.0], ["Al", 15.98, -2.0, 6.0], ["Al", 13.97, -6.01, 8.01], ["Al", 15.99, -4.01, 8.01], ["Al", 2.01, -4.02, -2.03], ["Al", 5.96, -0.02, -2.0], ["Al", 3.99, -4.01, -0.02], ["Al", 5.89, -1.97, -0.02], ["Al", 7.97, 0.01, -0.03], ["Al", 9.99, 2.0, -0.01], ["Al", 12.01, 3.99, 0.0], ["Al", 3.99, -6.01, 1.98], ["Al", 5.98, -4.0, 1.98], ["Al", 7.97, -1.99, 1.97], ["Al", 9.99, 0.01, 1.98], ["Al", 3.99, -8.01, 3.99], ["Al", 5.99, -6.01, 3.99], ["Al", 7.99, -4.0, 3.99], ["Al", 9.98, -2.0, 3.99], ["Al", 11.98, 0.02, 3.98], ["Al", 6.0, -8.01, 6.0], ["Al", 7.99, -6.01, 6.0], ["Al", 9.99, -4.0, 6.0], ["Al", 11.98, -1.99, 6.0], ["Al", 6.03, -10.03, 8.02], ["Al", 8.0, -8.01, 8.02], ["Al", 9.99, -6.01, 8.01], ["Al", 2.1, -1.98, -0.02], ["Al", 6.01, 2.01, -0.03], ["Al", 2.0, -4.0, 1.99], ["Al", 5.94, -0.01, 1.98], ["Al", 3.98, -3.99, 3.99], ["Al", 3.99, -6.0, 6.01], ["Al", 3.99, -8.01, 8.02], ["Al", 0.03, -0.01, 0.0], ["Si", 16.01, -0.01, -4.05], ["Si", 11.98, -8.01, 8.0], ["Si", 4.01, -2.05, -2.05], ["Si", 11.99, 2.0, 1.97], ["Si", 3.99, 0.09, -0.01], ["Si", 3.99, -2.05, 2.03]]}, "run_times": ["relaxations with the learned potential PET-MAD, and not DFT, 4 runs (208 atoms): 33 to 49 s each on 4 vCPUs (AMD EPYC).", "PBEsol relaxation, in VASP, 4 runs (208 atoms): 243 to 1,093 s each on 32 vCPUs (AMD EPYC).", "r²SCAN single point with optical matrix elements, in VASP, 6 runs (208 atoms): 614 to 1,549 s each on 32 vCPUs (AMD EPYC, Intel Xeon).", "PBEsol single point with optical matrix elements, in VASP, 6 runs (208 atoms): 307 to 901 s each on 32 vCPUs (AMD EPYC, Intel Xeon).", "LDA single point with optical matrix elements, in VASP, 6 runs (208 atoms): 200 to 846 s each on 32 vCPUs (AMD EPYC)."]}